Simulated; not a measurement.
{"property": "binding energies and charge levels of a defect pair", "host": "zinc-blende GaAs", "formula": "GaAs", "space_group": "F-43m", "defect": "B on a site of Ga next to Zn on a site of Ga", "symbol": "B_Ga–Zn_Ga", "method": "The defects' values and the gaps are calculated by DFT, and not measured. The main ones are the hybrid HSE06's, with r²SCAN's beside them where those were obtained. The program is the DFT code, a plane-wave PAW code, at 420 eV, with one mean-value k-point in each supercell. In every functional the cell is held at r²SCAN's lattice, and the host's sites and the distances between them are r²SCAN's. At each charge r²SCAN relaxed many starts in the small cell (sites, bonds made or broken, spins and random moves), and the best of those in the main cell. HSE06 then relaxed the best few at the charges that might be stable, with further starts where a carrier might settle on one atom. In the main cell the lowest states' energies add r²SCAN's change from that k-point to a 2×2×2 mesh. Charged cells have Kumagai and Oba's correction (Phys. Rev. B 89, 195205), by our own code, with the static permittivity. Band edges are the perfect crystal's in the same functional, a hybrid's from a coarse mesh plus r²SCAN's change to a fine one, and they aren't shifted to the measured gap. As a check of the size, r²SCAN's lowest structures were relaxed again in the large cell. There is no spin–orbit coupling, dispersion term or vibrational energy. Each run's spin is collinear and fixed. Open shells with no net spin were tried only on dangling bonds in a covalent crystal, or where some moments had turned over by themselves. Holes on separate anions were mostly tried only with parallel spins, so their net spin is undecided.", "known_error": "Against 60 measured levels of pairs, most of them in Si and none a deep one in an oxide, this method's HSE06 missed by 0.09 eV on average and by at most 0.42, so close levels or spins may be in the wrong order, and 14 of the 60 came out metastable or at or beyond a band's edge. Against 18 measured binding energies HSE06 missed by 0.21 eV on average and by at most 0.74, nearly always binding too strongly. Other functionals' values weren't checked against measurements. Levels in wide-gap oxides and nitrides are probably less sure, since they move with the share of exact exchange. The large cell moved about 95% of r²SCAN's levels and bindings by 0.09 eV or less, though it tends to move a layered host's further. Searching 61 defects again, with three times the random moves, found a lower state in HSE06 for 5 of them, by 0.2 to 0.5 eV, and at 7 of 183 stable charges.", "definitions": "The two parts are nearest neighbours of their kinds of site, and an interstitial lies beside its partner or on an atom beside it. A binding energy is the separate parts' energy less the pair's, so it's positive where they attract. At a fixed charge the parts share it in the cheapest way that their counted states allow, which may leave a hole (h⁺) or an electron (e⁻) to the crystal. At a given Fermi level each has its own stable charge, and electrons come and go at that level. A neutral defect is the lowest of its neutral state and its charged ones with their carriers given to the crystal, at the band's edge or self-trapped. Each charge has the lowest sites, shape and spin that were found for it, so a level may join states on unlike sites. Levels are thermodynamic. Stable charges, structures and unlabelled values are HSE06's. A level at or just beyond an edge is of a localised state, and may lie inside the real gap, above all where HSE06's is too narrow. Another functional's values are for the same charges, from its own valence band, and may lie outside its own gap. They're left out where no such state was obtained in it, or its lowest isn't counted. A state isn't counted if a carrier has over 30% of its weight spread on the far half of the atoms, so shallow, hydrogen-like levels are missing, and such a donor or acceptor shows as charged across the gap. Nor is one in which the host breaks down at an extreme charge, by joining its anions with more holes than the parts bring or by further atoms leaving their sites, though most that have a milder charge's shape do count, as do most pairs with v_O at +2. Such states weren't searched in full. A state's energy is its cell's less the perfect cell's, with its electrons exchanged at the valence band's top and no reservoir for its atoms. Its nearest atoms are in Å from its middle. An atom's moment is the spin in its share of the cell, which can be a neighbour's dangling bond's. A small v is a vacancy.", "notes_with_values_in_HSE06_unless_they_name_another_method": [], "band_gap_eV": {"HSE06": 1.35, "r2SCAN": 0.96}, "binding_energies": {"at_fixed_charge": [{"reaction": "B_Ga(0) + Zn_Ga(-1) → B_Ga–Zn_Ga(-1)", "binding_eV": {"HSE06": 0.03, "r2SCAN": 0.02, "r2SCAN_in_the_large_cell": 0.02}}], "by_fermi_level_in_HSE06": [{"fermi_level": "the valence band's top", "reaction": "B_Ga(0) + Zn_Ga(-1) → B_Ga–Zn_Ga(-1)", "binding_eV": {"HSE06": 0.03}}, {"fermi_level": "mid-gap", "reaction": "B_Ga(0) + Zn_Ga(-1) → B_Ga–Zn_Ga(-1)", "binding_eV": {"HSE06": 0.03}}, {"fermi_level": "the conduction band's bottom", "reaction": "B_Ga(0) + Zn_Ga(-1) → B_Ga–Zn_Ga(-1)", "binding_eV": {"HSE06": 0.03}}], "between_neutral_defects_in_HSE06": {"binding_eV": {"HSE06": 0.03}, "with_their_carriers_in_the_crystal": ["B_Ga–Zn_Ga(-1)", "Zn_Ga(-1)"]}, "further_apart_in_r2SCAN": {"charge": -1, "about": "Some pairings beyond nearest neighbours, on the nearest pair's kinds of site, each relaxed once at its spin, with no search. A negative energy means that it's bound more strongly.", "pairings": [{"sites_apart_Å": 5.67, "energy_above_the_nearest_pair_eV": {"r2SCAN": 0.03}}]}}, "stable_charges_in_HSE06": [-1], "charge_transition_levels": [], "parts_alone": {"B_Ga": {"stable_charges_in_HSE06": [0], "charge_transition_levels": []}, "Zn_Ga": {"stable_charges_in_HSE06": [-1], "charge_transition_levels": []}}, "states": [{"method": "HSE06, with r²SCAN's change to the finer mesh in its energy", "charge": -1, "stable_for_fermi_levels_eV": [0.0, 1.35], "net_spin_μB": 0, "structure": "One B lies on a 4-fold site of Ga, with 4 As at 2.14 to 2.17 Å. One Zn lies on a 4-fold site of Ga, with 4 As at 2.44 to 2.47 Å. Those two atoms are 3.92 Å apart.", "energy_eV": {"HSE06": 4094.613}, "of_which_Kumagai_Oba_correction_eV": 0.122, "nearest_atoms": ["B 1.39 1.39 0.01", "Zn -1.39 -1.39 -0.01", "As 0.13 0.14 1.21", "As 2.64 2.64 1.23", "As 2.62 0.13 -1.26", "As 0.13 2.62 -1.26", "As -0.05 -2.86 -1.42", "As -2.87 -0.05 -1.42", "As -2.83 -2.82 1.38"]}], "search": {"charges_tried": [-3, -2, -1, 0, 1], "r2SCAN_relaxations_in_the_small_cell": 212, "r2SCAN_relaxations_in_the_main_cell": 10, "HSE06_relaxations": 1}, "host_crystal": {"lattice": "relaxed in r²SCAN", "primitive_cell_Å": ["2.8335 -2.8335 0.0000", "-2.8335 0.0000 -2.8333", "2.8335 2.8335 0.0000"], "atoms_Å": ["Ga 0.0000 0.0000 0.0000", "As 1.4167 -1.4167 -1.4167"], "static_permittivity_in_r2SCAN_xx_yy_zz": [13.6, 13.6, 13.6], "supercells": {"small": {"atoms": 64, "nearest_image_Å": 11.3}, "main": {"atoms": 216, "nearest_image_Å": 17.0, "matrix": [[3, 6, 3], [3, 0, 3], [3, 0, -3]], "k_point": [0.23, -0.23, -0.25]}, "large": {"atoms": 440, "nearest_image_Å": 23.7}}}, "run_times": ["search of many r²SCAN relaxations, four at a time, in the small cell, 8 runs (64 atoms): 637 to 1,689 s each on 16 vCPUs (AMD EPYC).", "r²SCAN relaxation, in the main cell: 72 s on 32 vCPUs (AMD EPYC).", "r²SCAN relaxation, in the main cell, 11 runs: 6 to 20 s each on one H100.", "HSE06 band edges, in the primitive cell (2 atoms): 15 s on 32 vCPUs (AMD EPYC).", "r²SCAN band edges, in the primitive cell, 2 runs (2 atoms): 6 to 25 s each on 32 vCPUs (AMD EPYC).", "HSE06 relaxation, in the main cell, 2 runs: 16 to 21 s each on one H100.", "r²SCAN single point, in the main cell on 2×2×2 k-points: 273 s on 32 vCPUs (AMD EPYC).", "r²SCAN single point, in the main cell on 2×2×2 k-points, 5 runs: 11 s each on one H100.", "r²SCAN single point, in the main cell: 5 s on one H100.", "r²SCAN relaxation, in the large cell, 2 runs: 14 to 18 s each on one H100."]}